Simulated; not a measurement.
{"formula": "MnGe", "space_group": "P2_13", "property": "magnetic ground state among collinear orders", "method": {"name": "r²SCAN", "program": "dft", "known_error": "On metals of V to Ni other than oxides and halides in our tests, it told rightly whether a magnet has a net moment or is an antiferromagnet in 82 of 96, made strong magnets' net moments 14% too large on average, and gave moments to 13 of 22 that have no magnetic order."}, "notes": ["The moments are spins alone, and a site's is that within a sphere whose radius is about 0.4 of its atom's shortest bond.", "A real form can lie above another if it is made at high pressure or temperature. DFT can also misrank two forms, as r²SCAN puts rutile above anatase, and hcp Co above bcc.", "r²SCAN can give a metal moments that are too large, or that the real one lacks, and can choose the wrong order.", "r²SCAN's large moments on Mn made several metals' volumes over 5% too large in our tests."], "caution": "Some of these results are doubtful; see the notes after them.", "values": {"magnetic_order": "antiferromagnetic", "kind_of_order_is_decided_in_this_method": true, "net_moment_μB_per_formula_unit": 0.0, "site_moments_μB": {"Mn": [3.19, -3.19, 3.02, -3.02], "Ge": [0.09, -0.09, 0.0]}, "list_of_orders": [{"order": "the ground state's order (spins opposed in 1/3 of the Mn–Mn pairs at 2.95 Å, 2/3 at 4.36 Å and 2/3 at 4.63 Å)", "energy_meV_per_magnetic_atom": -3.5}, {"order": "parallel spins", "energy_meV_per_magnetic_atom": 0}, {"order": "spins opposed in 1/3 of the Mn–Mn pairs at 2.95 Å, 2/3 at 4.36 Å and 1/3 at 4.63 Å", "energy_meV_per_magnetic_atom": 15.3}, {"order": "spins opposed in 1/3 of the Mn–Mn pairs at 2.95 Å, 1/3 at 4.36 Å and 2/3 at 4.63 Å", "energy_meV_per_magnetic_atom": 25}]}, "measured": ["The measured magnetic order is ferromagnetic, twisted into a helix with a pitch of 29 Å, at 10 K, by neutron diffraction, on a polycrystal (quoted by Martin et al., arXiv:1602.01756, 2016).", "The measured ordered moment of its Mn atoms is 1.81 μB, in a model of a helix of constant moment, at 1.8 K, by neutron diffraction, on a powder (Pomjakushin et al., arXiv:2209.15468, 2022).", "A real order can be non-collinear, or repeat over a longer distance than any of the few arrangements that are calculated.", "An ordered moment that is measured by neutrons includes the orbital part, and in an antiferromagnet is lowered by zero-point fluctuations of the spins, while a calculated one is the spin within a sphere.", "Measured: saturation moment per atom 1 μB (cubic B20 (FeSi type), ceramic, high-field magnetisation).", "Measured: saturation moment per atom 0.95 μB (B20, in a saturating field, 5 K, approximate; field-induced technical saturation above about 13 T, helimagnet, magnetization curves)."], "structure": {"cell": {"a": 4.855}, "sites": [["Mn", "4a", 0.3619, 0.3619, 0.3619], ["Ge", "4a", 0.6558, 0.6558, 0.6558]], "relaxed_in": "r²SCAN", "starting_structure": "a calculated one from the Materials Project"}, "ground_state": {"method": "r²SCAN", "program": "dft", "energy_above_hull_meV_per_atom": 88}, "notes_on_the_results": {"notes": ["By their coarse meshes of k-points, the list's energies can be several meV off.", "Another structure of this formula, one built by analogy with a form of NiGe, in space group P6_3/mmc, lies 57 meV per atom below the crystal.", "Spins are opposed in 1/3 of the Mn–Mn pairs at 2.98 Å.", "This is the lowest state found from 11 collinear starts. The list's distances and energies, per Mn, are from rougher runs with fewer k-points, on the structure relaxed from parallel spins. With the two compared states relaxed and with the full k-points, this state lies 18.9 meV per Mn below parallel spins. The list leaves out further states, from +36 up.", "By our own fit to the orders' energies, the couplings compete. So a non-collinear order, which this search leaves out, may be lower.", "In its magnetic order, a distortion strains the crystal by up to 1.0% and shifts atoms by up to 0.04 Å, which is averaged out in the structure that is given."]}}